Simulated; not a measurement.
{"formula": "YCo2Zn5", "space_group": "Immm", "property": "optical response and colour of a metal", "method": {"name": "r²SCAN", "program": "dft", "known_error": "In our tests on 21 metals, its reflectance near 633 nm missed the measured one by 4 percentage points in the median, but by 19 to 28 in copper, TiN and AuAl₂, and in an earlier test by 38 in VN."}, "notes": ["The spectrum is that of independent particles, without local fields or spin–orbit coupling. The free electrons' damping isn't calculated, but taken as 0.1 eV. The transitions between bands are smeared by 0.1 eV, and their lifetimes, which would smooth peaks and dips, are left out.", "A reflectance is a flat surface's at normal incidence, and the colour is that of its mirror reflection in daylight. They and ε are means over polarisations. The film is free-standing and has that mean ε, and the sunlight is AM1.5G. The sphere is far smaller than the wavelength, and a value for a range is a mean over photon energy.", "These are the figures of the magnetic order that is given, and can change much with that order. The plasma energy and colour can be far off if the moments are false.", "The lowest plasmon is taken as the first energy at which ε₁ rises through zero with an ε₂ under 2, or under 5 if that zero is sharp. The strongest peak of energy loss can lie far higher. Over 8 eV ε₁ often grazes zero, so the plasmon can be many eV wide, and another zero could have counted. Its energy hasn't been tested against measurement.", "The remaining notes are on the crystal's structure and ground state.", "r²SCAN puts the magnetic metals Cr, Fe and Co too low in energy beside many of their compounds, so one that has been made can seem unstable, most of all where that element is among its competing phases.", "r²SCAN can give a metal moments that are too large, or that the real one lacks, and can choose the wrong order."], "structure": {"cell": {"a": 3.695, "b": 7.263, "c": 9.379}, "sites": [["Y", "2a", 0, 0, 0], ["Co", "4j", 0.5, 0, 0.2433], ["Zn", "2d", 0.5, 0, 0.5], ["Zn", "8l", 0, 0.1879, 0.3468]], "relaxed_in": "r²SCAN", "starting_structure": "a calculated one from the Alexandria database"}, "values": {"unscreened_plasma_energy_of_free_electrons_eV": 3.73, "least_unscreened_plasma_energy_over_polarisations_eV": 3.15, "polarisation_of_plasmon_and_onset": "along a", "lowest_plasmon_eV": 13.29, "interband_onset_eV": null, "reflectance_percent": {"450 nm": 59, "550 nm": 66, "633 nm": 70, "650 nm": 70}, "permittivity_at_633_nm": {"ε1": -15, "ε2": 25}, "interband_ε2": {"0.5 eV": 76, "0.75 eV": 52, "1 eV": 55, "1.25 eV": 50, "1.5 eV": 38, "2 eV": 23, "3 eV": 10, "5 eV": 7.4}, "plasmonic_quality_−ε1/ε2_at_633_nm": 0.61, "colour_CIELAB": {"L*": 85, "a*": 0, "b*": 6, "C*": 6}, "sunlight_absorbed_by_an_opaque_piece_percent": 34, "daylight_through_a_10_nm_film_percent": 22, "width_of_hyperbolic_range_eV": 0.0, "absorption_of_a_small_sphere_in_water_um2_per_um3": {"400 to 700 nm": 17, "700 to 1350 nm": 3.3}, "mean_interband_ε2_from_800_to_2500_nm": 53}, "ground_state": {"method": "r²SCAN", "program": "dft", "energy_above_hull_meV_per_atom": 156, "magnetic_order": "antiferromagnetic"}, "notes_on_the_results": {"notes": ["The free electrons' plasma energy is 3.73 eV (4.4 along a, 3.2 along b and 3.5 along c). The plasmon is given for light polarised along a, where the crystal conducts best. That polarisation's ε₁ first rises through zero at 0.80 eV, but with an ε₂ of 44 that is too damped to count as a plasmon. The lowest zero that is sharp, or has little loss, is the plasmon at 13.29 eV.", "For light polarised along a, the ε₂ of the transitions between bands is already over 1 at 0.3 eV, the lowest energy that is looked at, so no onset is given. A clear window, in which it stays under 1 just above the plasmon, is looked for only where the plasmon lies under 5 eV.", "At 633 nm, depending on the polarisation, it reflects 66% along a, 71% along b and 74% along c, a contrast of 8 points.", "The absorption of a small sphere of it in water has no strong, clear peak between 0.5 and 5 eV, but rises to 72 μm² per μm³ by 5 eV. The sphere's plasmon needs ε₁ near −3.5 and a small ε₂.", "From 0.3 eV, the lowest energy that is looked at, to 0.79 eV, ε₁ is negative for one polarisation and positive for another, and that is the widest of several such stretches. But to count as hyperbolic it has to be larger in size than ε₂ in both, and no such range is 0.05 eV wide. Within that stretch it comes nearest at 0.38 eV, where ε is −72 + 109i along a, 23 + 93i along b and −5.9 + 113i along c."]}, "run_times": {"this_property": ["r²SCAN single point with independent-particle optics (8 atoms, 864 k-points, 432-point k-mesh for the optics, 109 bands, k·p interpolation between the k-points, spin-polarised): 57 s on 16 vCPUs (AMD EPYC)."]}}